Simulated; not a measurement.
{"formula": "Cs2SnIBrCl2", "space_group": "I4mm", "property": "Bader charges", "method": {"name": "r²SCAN+rVV10, with Bader's analysis of the density", "program": "our DFT code", "known_error": "In our tests on over 100 crystals, our DFT code's and VASP's mean charges of an element differed by 0.01 e in the median, and by about 0.3 e at most, in perchlorates, where our DFT code's match a calculation with all the electrons."}, "notes": ["A Bader charge is not an oxidation state: in a salt it's usually smaller, and in an alloy it also counts how the atoms share the space.", "Our own script averages the atoms' charges, and gives any maximum of the density on a bond between two like atoms of a non-metal or metalloid to those atoms.", "The values leave out spin–orbit coupling.", "The remaining notes are on the crystal's structure and ground state.", "The gap of a halide in r²SCAN+rVV10 is typically 25 to 35% too narrow, by our tests.", "With spin–orbit coupling a gap in r²SCAN+rVV10 is usually too narrow, so it needn't be nearer the real one than the gap without."], "structure": {"cell": {"a": 5.534, "c": 18.399}, "sites": [["Cs", "2a", 0, 0, 0], ["Cs", "2a", 0, 0, 0.2648], ["Sn", "2a", 0, 0, 0.6239], ["I", "2a", 0, 0, 0.7986], ["Br", "2a", 0, 0, 0.4664], ["Cl", "4b", 0, 0.5, 0.1272]], "relaxed_in": "r²SCAN+rVV10", "starting_structure": "a calculated one from the Open Quantum Materials Database"}, "values": {"mean_charges_e": {"Cs": 0.86, "Sn": 1.24, "I": -0.72, "Br": -0.74, "Cl": -0.75}, "mean_basin_volumes_Å3": {"Cs": 40.4, "Sn": 21.6, "I": 58.5, "Br": 47.6, "Cl": 32.1}}, "ground_state": {"method": "r²SCAN+rVV10", "program": "our DFT code", "energy_above_hull_meV_per_atom": 7, "magnetic_order": "none"}, "notes_on_the_results": {"notes": ["The basins leave out 3% of the cell, where the density is under 0.001 electrons per bohr³."]}, "run_times": {"this_property": ["Our DFT code, r²SCAN+rVV10 single point with Bader charges (7 atoms, 147 k-points): 41 s on 4 vCPUs (Intel Xeon)."]}}